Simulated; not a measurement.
{"formula": "BaGa2Bi2", "space_group": "I4/mmm", "property": "Bader charges", "method": {"name": "r²SCAN+rVV10, with Bader's analysis of the density", "program": "our DFT code", "known_error": "In our tests on over 100 crystals, our DFT code's and VASP's mean charges of an element differed by 0.01 e in the median, and by about 0.3 e at most, in perchlorates, where our DFT code's match a calculation with all the electrons."}, "notes": ["A Bader charge is not an oxidation state: in a salt it's usually smaller, and in an alloy it also counts how the atoms share the space.", "Our own script averages the atoms' charges, and gives any maximum of the density on a bond between two like atoms of a non-metal or metalloid to those atoms.", "Electrons between the atoms, as in an electride, count as an atom's unless the density has a maximum there.", "The values leave out spin–orbit coupling."], "caution": "The crystal's structure or ground state is in some doubt; see the notes after the results.", "structure": {"cell": {"a": 5.436, "c": 9.873}, "sites": [["Ba", "2a", 0, 0, 0], ["Ga", "4e", 0, 0, 0.3709], ["Bi", "4d", 0, 0.5, 0.25]], "relaxed_in": "r²SCAN+rVV10", "starting_structure": "a calculated one from the Alexandria database"}, "values": {"mean_charges_e": {"Ba": 1.29, "Ga": -0.06, "Bi": -0.58}, "mean_basin_volumes_Å3": {"Ba": 28.6, "Ga": 22.7, "Bi": 35.9}}, "ground_state": {"method": "r²SCAN+rVV10", "program": "our DFT code", "energy_above_hull_meV_per_atom": 101, "magnetic_order": "none"}, "notes_on_the_results": {"notes": ["The remaining notes are on the crystal's structure and ground state.", "The crystal lies 101 meV per atom above another structure of this formula, one built by analogy with a form of BaGa₂Sb₂, in space group Pnma.", "Spin–orbit coupling takes the ground state's density of states at the Fermi level from 0.30 to 0.37 per eV per atom."]}, "run_times": {"this_property": ["Our DFT code, r²SCAN+rVV10 single point with Bader charges (5 atoms, 600 k-points): 32 s on 4 vCPUs (Intel Xeon)."]}}